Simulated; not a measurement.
{"formula": "K2HfTiO5", "space_group": "Cmc2_1", "property": "orbital make-up of the electronic states", "method": {"name": "r²SCAN, with Löwdin's projections of the states", "program": "our DFT code", "known_error": "In our tests on 61 crystals, our DFT code and VASP agreed within 0.05 eV on a centre and 1 point on a share nine times in ten, but another choice of orbitals often changes a share by 10 to 60% of itself, and typically moves a centre by 0.1 eV, or by 0.3 for an early metal's d and 0.7 for a metal's p."}, "notes": ["Our DFT code projects the states on free atoms' orbitals, made orthogonal by Löwdin's method, and our own script averages over energy, so counts and shares are approximate.", "A shell's centre is the mean energy of the middle 80% of its filled states, over all its element's atoms, and its marks are the means around their 10% and 90% points. Its count includes its share of the bonds, so a formally empty shell has one too.", "What a shell has below the lowest energy that is counted, as in the 2s bands of N, O and F, is left out, so its count can be short.", "Energies are from the valence-band top, and states are counted down to −12 eV, or −17 for K 3p. A shell may have gaps between its marks, so its centre is a mean and needn't be a level. Weight in a distant band can pull a mark far out, and the centre too.", "The shares of the highest filled and the lowest empty state are means over any states that are degenerate with them. Those within 0.3 eV can differ, since a flatter band nearby can outweigh that state.", "The rest of the states lies in shells that aren't named, such as most elements' outer s, or in no orbital, as between the atoms. Most metals' empty p shells aren't projected on, so their neighbours' counts and shares take in part of that weight.", "These states are calculated without spin–orbit coupling, which would split Hf 5d.", "The remaining notes are on the crystal's structure and ground state.", "In a wide-gap oxide of Ti, V, Nb, Ta, Mo or W, the gap in r²SCAN is typically 0 to 15% below the measured edge of absorption, by our tests."], "structure": {"cell": {"a": 3.284, "b": 12.746, "c": 13.012}, "sites": [["K", "4a", 0, 0.0739, 0], ["K", "4a", 0, 0.1694, 0.3837], ["Hf", "4a", 0, 0.2226, 0.6504], ["Ti", "4a", 0, 0.4819, 0.2324], ["O", "4a", 0, 0.0499, 0.6624], ["O", "4a", 0, 0.2753, 0.0489], ["O", "4a", 0, 0.317, 0.2481], ["O", "4a", 0, 0.3755, 0.6833], ["O", "4a", 0, 0.4936, 0.8627]], "relaxed_in": "r²SCAN", "starting_structure": "a calculated one from the Alexandria database"}, "values": {"filled_shells": {"K 3p": {"electrons_per_atom": 6.0, "centre_eV": -11.67, "lower_mark_eV": -12.0, "upper_mark_eV": -11.4}, "Hf 5d": {"electrons_per_atom": 1.7, "centre_eV": -2.57, "lower_mark_eV": -3.8, "upper_mark_eV": -1.1}, "Ti 3d": {"electrons_per_atom": 2.0, "centre_eV": -2.63, "lower_mark_eV": -3.8, "upper_mark_eV": -1.2}, "O 2p": {"electrons_per_atom": 5.0, "centre_eV": -1.73, "lower_mark_eV": -3.6, "upper_mark_eV": -0.3}}, "shares_within_0.3_eV_of_the_valence_band_top_percent": {"O 2p": 96, "Hf 5d": 1, "the rest": 3}, "shares_within_0.3_eV_of_the_conduction_band_bottom_percent": {"Ti 3d": 80, "O 2p": 11, "Hf 5d": 6, "the rest": 3}, "shares_of_the_highest_filled_state_percent": {"O 2p": 95, "Ti 3d": 1, "the rest": 3}, "shares_of_the_lowest_empty_state_percent": {"Ti 3d": 81, "Hf 5d": 9, "O 2p": 8, "the rest": 2}}, "ground_state": {"method": "r²SCAN", "program": "our DFT code", "energy_above_hull_meV_per_atom": 62, "magnetic_order": "none"}, "notes_on_the_results": {"notes": ["The highest energy at which K 3p holds most of the states is −11.29 eV, and the next band begins 1.35 eV above that."]}, "run_times": {"this_property": ["Our DFT code, r²SCAN single point with density of states (18 atoms, 192 k-points, 1,445-point k-mesh for the density of states): 2.7 min on 16 vCPUs (Intel Xeon)."]}}